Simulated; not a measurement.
{"formula": "La6Mg22Al", "space_group": "Fm-3m", "property": "Bader charges", "method": {"name": "r²SCAN, with Bader's analysis of the density", "program": "our DFT code", "known_error": "In our tests on over 100 crystals, our DFT code's and VASP's mean charges of an element differed by 0.01 e in the median, and by about 0.3 e at most, in perchlorates, where our DFT code's match a calculation with all the electrons."}, "notes": ["Sites are numbered by element in the order of the structure's list, and are given only where an element's atoms differ by 0.05 e or more.", "A Bader charge is not an oxidation state: in a salt it's usually smaller, and in an alloy it also counts how the atoms share the space.", "Our own script averages the atoms' charges, and gives any maximum of the density on a bond between two like atoms of a non-metal or metalloid to those atoms.", "Electrons between the atoms, as in an electride, count as an atom's unless the density has a maximum there."], "structure": {"cell": {"a": 14.513}, "sites": [["La", "24e", 0.3001, 0, 0], ["Mg", "24d", 0, 0.25, 0.25], ["Mg", "32f", 0.1193, 0.1193, 0.1193], ["Mg", "32f", 0.3275, 0.3275, 0.3275], ["Al", "4a", 0, 0, 0]], "relaxed_in": "r²SCAN", "starting_structure": "a calculated one from the Materials Project"}, "values": {"mean_charges_e": {"La": 0.88, "Mg": -0.07, "Al": -2.75}, "charges_of_unlike_sites_e": {"Mg1": -0.18, "Mg2": 0.53, "Mg3": -0.58}, "mean_basin_volumes_Å3": {"La": 32.6, "Mg": 23.0, "Al": 52.3}, "electrons_outside_the_atoms_per_formula_unit": 1.01}, "ground_state": {"method": "r²SCAN", "program": "our DFT code", "energy_above_hull_meV_per_atom": 49, "magnetic_order": "none"}, "notes_on_the_results": {"notes": ["The density has maxima away from the nuclei, whose 1.01 electrons per formula unit belong to no atom."]}, "run_times": {"this_property": ["Our DFT code, r²SCAN single point with Bader charges (29 atoms, 5×5×5 k-mesh): 27 s on 16 vCPUs (AMD EPYC)."]}}